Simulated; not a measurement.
{"material": "amorphous SiO₂/largely crystalline HfO₂ with an oxide layer of 75% Pa and 25% Eu", "family": "dipole layers between amorphous silica and largely crystalline hafnia", "design": {"dopant": "Pa", "codopant": "Eu", "share": 25}, "added_cations_1e14_per_cm2": {"Eu": 1.81, "Pa": 5.44}, "method": "Learned potentials made this structure. NEP89 quenched the two films, and PET-MAD relaxed them, and then, with every mass set to 25 u, melted the middle of the stack at 5000 K, held it at 3200 K for 4.5 ps, cooled it to 1400 K in 9 ps and then to 100 K, and relaxed it. r²SCAN in VASP at 420 eV (PAW, Γ point, dipole correction) then relaxed it for up to 12 steps, towards 0.12 eV/Å. Atoms tagged 0 stayed where the potentials put them, and those tagged 2 moved as one body. A threshold shift is the vacuum step of a blank, which is the same stack with a layer of HfO₂, less this stack's. The learned potential is poor for open 4f shells, so it melted Y in place of Eu, and only the DFT relaxation tells the two apart. There Eu is trivalent, with its 4f electrons held in the core, so their levels are left out of the gap. Our DFT code has no PAW file of Eu, Gd or Yb with 4f in the core, so VASP calculated these cells. The undoped ones are our DFT code's.", "check_against_measurements": "This method missed its check: for six elements, differences between mean shifts were 0.32 V off, where 0.25 was allowed and predicting no change gives 0.44. That supports a large change's direction, and not its size. The other quantities are unchecked. No measured shift was compared for Eu. No measured shift was compared for Pa.", "limits": "There is no silicon channel, gate metal or fixed charge, and the layer was put at the interface by hand. The potentials have no explicit long-range electrostatics. PET-MAD's energies favour large dipoles more than r²SCAN's do, so it probably exaggerates differences between layers. The slab's free faces can set its gap. The melt's height is fixed by an assumed volume for each oxide, which the added thickness mostly repeats.", "note": "This is one small glass. Its step scatters from glass to glass by 0.6 to 1.2 V, depending on the layer, so only the mean of many is a prediction. A state's shares are of its weight inside VASP's PAW spheres, and another division would give other shares.", "zero_of_the_shifts": "The blank only adds HfO₂ to HfO₂, which should shift nothing, yet its vacuum step lies 0.26 ± 0.05 V from that of the stack with no layer, for an unknown cause. So the zero of these shifts is unsure by about that much, and those from the blank were mostly more negative than the measured ones.", "threshold_shift_of_all_cells_V": {"mean": -0.34, "standard_error": 0.055, "cells": 128, "mean_from_the_stack_with_no_layer": -0.075}, "r2SCAN": {"vacuum_step_hafnia_less_silica_eV": -1.631, "slab_gap_eV": 2.782, "highest_filled_state_shares": {"Si": 0.01, "O": 0.95, "Hf": 0.0, "Eu": 0.02, "Pa": 0.02}, "lowest_empty_state_shares": {"Si": 0.0, "O": 0.02, "Hf": 0.0, "Eu": 0.0, "Pa": 0.97}, "threshold_shift_V": 0.157, "largest_force_left_eV_per_angstrom": 0.3, "dopants": {"Eu": {"effective_coordination_number": 5.17, "oxygen_bond_angstrom": 2.316, "share_of_its_oxygens_on_Si": 0.36, "share_of_its_oxygens_on_Hf": 0.45}, "Pa": {"effective_coordination_number": 5.73, "oxygen_bond_angstrom": 2.202, "share_of_its_oxygens_on_Si": 0.26, "share_of_its_oxygens_on_Hf": 0.59}}, "Si_O_Si_bridges": 43, "oxygens_on_one_Si": 10, "O_O_bonds": 0}, "structure_from_the_learned_potentials": {"cell_angstrom": [10.5, 10.5, 30.0], "elements": "Si Si O O O O O Si O O Si O O O Si O O O Si O O Si Si O O O O Si O O O O Si O Si O Si O Si O O O O O Si O Si Si Si O O Si Si O O O O O O Si O O O O O Si O Si Si O Si O O O O Hf O Hf Hf Hf O O O O O O Hf Hf Hf O O O Hf Hf Hf O O O O O Hf O O O O Hf Hf O O Hf O Hf O O O Hf Hf O O O Hf Hf O O Hf O Hf Hf O Hf O Hf O O O O O O O O O O O O Eu Pa Pa O Pa O Pa O O O O O Pa Pa O O O O O O O O O Eu O O", "tags": "00011101010000001100100100011011000111101101111110000000010110110001011022212212211211211212211211212222111122221212121212111122212211111111222211111111111111111111111111", "positions_angstrom": [[7.484, 8.54, 6.438], [7.099, 0.85, 6.427], [1.597, 6.34, 6.096], [1.751, 0.552, 15.757], [5.339, 4.093, 12.081], [7.877, 10.045, 11.53], [4.735, 9.194, 9.105], [2.814, 8.711, 12.154], [6.748, 2.186, 5.56], [9.981, 2.826, 11.841], [2.865, 2.581, 6.563], [6.34, 3.605, 7.671], [8.898, 7.745, 6.485], [1.711, 3.65, 6.126], [1.023, 4.974, 6.737], [5.766, 0.5, 7.326], [2.893, 4.728, 12.474], [7.72, 4.881, 12.471], [5.43, 6.338, 6.202], [4.28, 2.982, 5.923], [5.457, 0.411, 12.069], [6.027, 9.98, 8.577], [9.657, 0.68, 8.257], [9.624, 4.712, 9.992], [5.428, 6.012, 7.817], [2.886, 7.628, 8.053], [1.308, 4.886, 8.339], [3.86, 3.812, 11.548], [0.87, 6.18, 10.975], [9.919, 5.189, 6.546], [6.53, 0.521, 9.671], [1.468, 2.983, 13.68], [6.574, 5.019, 8.454], [10.076, 2.051, 9.051], [5.82, 3.424, 6.13], [1.409, 3.226, 10.257], [6.808, 0.744, 11.236], [3.596, 2.238, 11.868], [2.522, 4.174, 13.976], [6.456, 7.503, 5.772], [3.825, 3.748, 14.799], [9.258, 7.645, 10.739], [7.07, 8.876, 7.986], [3.891, 8.081, 13.185], [6.841, 3.975, 11.488], [6.68, 4.652, 10.003], [10.344, 2.814, 13.467], [4.027, 0.892, 12.668], [9.262, 9.379, 10.889], [3.097, 2.569, 8.162], [2.08, 8.963, 5.967], [1.762, 10.338, 6.797], [2.645, 7.499, 6.448], [8.332, 1.097, 7.447], [2.472, 10.2, 8.241], [7.482, 9.965, 5.626], [10.321, 6.966, 8.496], [2.753, 8.568, 10.526], [4.007, 6.961, 5.759], [10.092, 6.362, 10.0], [1.44, 8.103, 12.836], [2.395, 1.121, 6.042], [9.453, 10.0, 9.37], [3.649, 4.282, 9.993], [0.201, 0.15, 7.126], [9.241, 6.435, 7.375], [7.943, 5.784, 8.066], [10.292, 3.188, 10.272], [3.154, 8.936, 8.974], [10.357, 9.841, 11.929], [2.379, 3.776, 9.104], [5.884, 4.93, 5.474], [5.54, 4.24, 22.51], [5.542, 7.741, 22.503], [8.067, 0.747, 22.704], [10.498, 7.742, 20.353], [8.064, 7.745, 22.701], [4.283, 0.74, 24.087], [2.906, 9.283, 19.06], [9.533, 4.243, 24.099], [2.813, 7.737, 22.694], [1.508, 9.57, 20.687], [3.674, 4.586, 19.499], [0.292, 0.753, 22.506], [6.722, 2.521, 20.799], [1.446, 6.107, 20.699], [4.284, 4.238, 24.092], [5.269, 0.719, 20.392], [10.387, 7.789, 16.902], [5.573, 2.492, 24.467], [8.807, 2.306, 16.84], [0.289, 4.241, 22.516], [9.533, 7.744, 24.088], [5.482, 7.783, 20.33], [10.321, 4.389, 20.407], [3.134, 2.486, 24.522], [9.313, 8.06, 18.58], [0.824, 5.942, 17.258], [0.325, 9.495, 24.45], [6.657, 0.618, 18.874], [1.701, 9.491, 22.983], [0.291, 7.739, 22.505], [2.817, 0.744, 22.696], [3.134, 9.488, 24.508], [9.397, 6.112, 20.617], [2.671, 2.616, 19.286], [5.385, 4.158, 20.425], [2.778, 10.334, 12.442], [8.383, 5.999, 24.52], [9.536, 0.744, 24.09], [5.544, 0.751, 22.508], [1.697, 2.491, 22.996], [3.644, 9.203, 16.984], [5.572, 9.492, 24.454], [5.354, 6.634, 15.065], [6.949, 5.993, 22.992], [0.103, 0.729, 20.346], [8.065, 4.244, 22.713], [1.45, 2.326, 20.903], [3.134, 5.993, 24.518], [2.333, 5.944, 18.73], [6.952, 9.495, 22.991], [9.043, 4.288, 18.632], [9.257, 7.239, 13.69], [7.954, 9.451, 19.244], [1.229, 1.02, 18.566], [4.282, 7.738, 24.082], [1.697, 5.988, 22.995], [8.386, 9.494, 24.519], [10.486, 1.033, 16.857], [0.323, 5.995, 24.466], [6.949, 2.494, 22.997], [9.417, 9.502, 20.715], [6.921, 4.437, 15.807], [6.735, 9.51, 20.915], [4.18, 0.921, 14.265], [6.25, 5.952, 20.825], [4.243, 9.496, 20.578], [0.72, 2.944, 16.477], [4.19, 2.424, 20.648], [8.385, 2.493, 24.526], [5.573, 5.992, 24.459], [0.325, 2.49, 24.469], [2.813, 4.24, 22.71], [0.457, 9.99, 13.984], [9.916, 4.431, 16.547], [7.876, 2.455, 18.751], [9.279, 0.512, 18.618], [5.056, 4.106, 16.582], [5.54, 1.938, 16.519], [3.504, 7.409, 15.344], [6.176, 3.913, 18.561], [9.776, 4.233, 14.155], [9.42, 2.467, 20.412], [1.225, 4.12, 18.989], [3.728, 7.403, 19.369], [3.723, 0.932, 16.343], [0.3, 6.291, 12.999], [3.771, 0.729, 18.811], [6.551, 8.14, 18.762], [1.813, 5.526, 14.568], [9.968, 1.446, 14.219], [1.51, 8.027, 15.51], [7.199, 2.341, 11.404], [3.587, 5.944, 17.005], [9.058, 6.383, 16.127], [1.324, 7.965, 18.599], [7.425, 5.93, 14.348], [3.319, 2.965, 17.349], [9.981, 9.674, 16.116]]}, "structure_after_r2SCAN": {"cell_angstrom": [10.5, 10.5, 30.0], "elements": "Si Si O O O O O Si O O Si O O O Si O O O Si O O Si Si O O O O Si O O O O Si O Si O Si O Si O O O O O Si O Si Si Si O O Si Si O O O O O O Si O O O O O Si O Si Si O Si O O O O Hf O Hf Hf Hf O O O O O O Hf Hf Hf O O O Hf Hf Hf O O O O O Hf O O O O Hf Hf O O Hf O Hf O O O Hf Hf O O O Hf Hf O O Hf O Hf Hf O Hf O Hf O O O O O O O O O O O O Eu Pa Pa O Pa O Pa O O O O O Pa Pa O O O O O O O O O Eu O O", "tags": "00011101010000001100100100011011000111101101111110000000010110110001011022212212211211211212211211212222111122221212121212111122212211111111222211111111111111111111111111", "positions_angstrom": [[7.484, 8.54, 6.438], [7.099, 0.85, 6.427], [1.597, 6.34, 6.096], [1.412, 0.681, 15.583], [5.359, 4.272, 12.102], [7.979, 10.177, 11.557], [4.735, 9.194, 9.105], [2.864, 8.765, 12.084], [6.748, 2.186, 5.56], [9.885, 2.808, 11.728], [2.865, 2.581, 6.563], [6.34, 3.605, 7.671], [8.898, 7.745, 6.485], [1.711, 3.65, 6.126], [1.023, 4.974, 6.737], [5.766, 0.5, 7.326], [2.88, 4.772, 12.29], [7.712, 5.085, 12.399], [5.43, 6.338, 6.202], [4.28, 2.982, 5.923], [5.554, 0.458, 12.139], [6.027, 9.98, 8.577], [9.657, 0.68, 8.257], [9.621, 4.73, 9.918], [5.428, 6.012, 7.817], [2.886, 7.628, 8.053], [1.308, 4.886, 8.339], [3.93, 3.89, 11.458], [0.554, 6.284, 11.24], [9.919, 5.189, 6.546], [6.524, 0.508, 9.697], [1.365, 3.025, 13.504], [6.574, 5.019, 8.454], [10.076, 2.051, 9.051], [5.82, 3.424, 6.13], [1.415, 3.264, 10.251], [6.852, 0.817, 11.238], [3.733, 2.307, 11.75], [2.374, 4.256, 13.727], [6.456, 7.503, 5.772], [3.624, 3.808, 14.63], [9.024, 7.669, 10.598], [7.07, 8.876, 7.986], [4.009, 8.177, 13.099], [6.856, 4.07, 11.484], [6.667, 4.681, 9.996], [10.242, 2.908, 13.323], [4.071, 0.948, 12.561], [9.221, 9.357, 10.782], [3.097, 2.569, 8.162], [2.08, 8.963, 5.967], [1.762, 10.338, 6.797], [2.645, 7.499, 6.448], [8.332, 1.097, 7.447], [2.472, 10.2, 8.241], [7.482, 9.965, 5.626], [10.321, 6.966, 8.496], [2.73, 8.487, 10.489], [4.007, 6.961, 5.759], [9.982, 6.394, 10.02], [1.59, 8.192, 12.959], [2.395, 1.121, 6.042], [9.363, 9.974, 9.281], [3.706, 4.314, 9.9], [0.201, 0.15, 7.126], [9.241, 6.435, 7.375], [7.943, 5.784, 8.066], [10.293, 3.224, 10.204], [3.154, 8.936, 8.974], [10.488, 9.736, 11.657], [2.391, 3.788, 9.086], [5.884, 4.93, 5.474], [4.89, 4.328, 22.118], [4.892, 7.829, 22.111], [7.418, 0.835, 22.312], [9.842, 7.808, 19.994], [7.415, 7.833, 22.309], [3.634, 0.828, 23.695], [2.263, 9.354, 18.758], [8.883, 4.331, 23.707], [2.164, 7.825, 22.302], [0.875, 9.659, 20.32], [3.11, 4.697, 19.06], [-0.357, 0.841, 22.113], [6.057, 2.578, 20.393], [0.808, 6.22, 20.34], [3.635, 4.326, 23.7], [4.635, 0.798, 20.032], [9.788, 7.896, 16.597], [4.923, 2.58, 24.075], [8.269, 2.406, 16.477], [-0.361, 4.329, 22.124], [8.884, 7.832, 23.696], [4.847, 7.871, 19.962], [9.684, 4.443, 20.032], [2.484, 2.574, 24.129], [8.65, 8.125, 18.227], [0.067, 5.995, 17.042], [-0.325, 9.583, 24.058], [5.992, 0.664, 18.5], [1.052, 9.579, 22.59], [-0.359, 7.827, 22.113], [2.168, 0.832, 22.304], [2.485, 9.576, 24.116], [8.769, 6.172, 20.231], [2.032, 2.714, 18.908], [4.756, 4.25, 20.062], [2.884, 10.398, 12.195], [7.734, 6.087, 24.128], [8.887, 0.833, 23.698], [4.894, 0.839, 22.116], [1.048, 2.579, 22.603], [3.115, 9.213, 16.608], [4.923, 9.58, 24.062], [4.836, 6.479, 15.04], [6.3, 6.081, 22.6], [-0.552, 0.826, 19.991], [7.415, 4.332, 22.321], [0.804, 2.414, 20.534], [2.485, 6.082, 24.126], [1.69, 6.034, 18.398], [6.302, 9.583, 22.599], [8.451, 4.309, 18.268], [9.047, 7.951, 13.428], [7.321, 9.532, 18.878], [0.601, 1.145, 18.27], [3.632, 7.826, 23.69], [1.047, 6.076, 22.603], [7.736, 9.582, 24.127], [10.001, 1.209, 16.504], [-0.326, 6.083, 24.074], [6.299, 2.583, 22.605], [8.782, 9.577, 20.336], [6.722, 4.693, 15.572], [6.101, 9.587, 20.532], [4.048, 1.001, 14.173], [5.598, 6.053, 20.467], [3.616, 9.581, 20.234], [0.177, 3.119, 16.249], [3.554, 2.512, 20.228], [7.736, 2.581, 24.134], [4.923, 6.08, 24.067], [-0.325, 2.578, 24.077], [2.164, 4.328, 22.318], [0.115, 9.99, 13.817], [9.208, 4.487, 16.214], [7.227, 2.485, 18.361], [8.612, 0.626, 18.276], [4.721, 4.423, 16.341], [5.242, 2.353, 16.436], [3.016, 7.559, 15.116], [5.724, 4.176, 18.296], [9.725, 4.362, 13.938], [8.753, 2.541, 20.042], [0.657, 4.218, 18.706], [3.082, 7.494, 19.045], [3.386, 1.097, 16.16], [-0.044, 6.621, 13.234], [3.146, 0.758, 18.445], [5.903, 8.228, 18.377], [1.688, 5.637, 14.283], [9.754, 1.588, 14.118], [0.808, 7.958, 15.187], [7.166, 2.436, 11.41], [2.912, 6.109, 16.678], [8.661, 6.581, 15.484], [0.7, 8.064, 18.244], [6.87, 6.305, 14.041], [2.823, 2.969, 17.026], [9.513, 9.815, 15.907]]}, "run_times": ["melt and quench of 2 cells with the learned potential PET-MAD, 64 runs (170 atoms): 2,748 to 5,863 s each on 4 vCPUs (AMD EPYC, Intel Xeon).", "r²SCAN relaxation in VASP, 128 runs (170 atoms): 1,240 to 6,112 s each on 16 vCPUs (AMD EPYC, Intel Xeon).", "HSE06 single point in VASP, 4 runs (170 atoms): 1,778 to 3,280 s each on 16 vCPUs (AMD EPYC)."]}